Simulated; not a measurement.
{"formula": "Sr2Rh3Ir", "space_group": "R-3m", "property": "surface energy and work function", "of": {"face": "(1 0 -1 1)", "termination": "half a plane of Rh, with Sr at 0.56 Å beneath it as cut"}, "method": {"name": "r²SCAN on a slab", "program": "dft", "known_error": "In our r²SCAN tests on four faces of Fe and Ni, work functions were 0.25 to 1.0 eV too low, and Fe's mean surface energy matched measurement; other magnets' are untested."}, "notes": ["The slab was started in the crystal's magnetic order, and no other was tried at the face.", "The surface stress is rough: in our test on one face of a metal, it went from 0.8 to 1.9 N/m with the mesh and the thickness.", "The moments are sizes, for each element's outermost atoms, however deep those lie. Each is within a sphere whose radius is about 0.4 of its atom's shortest bond, so a change in that bond at the face changes the value by that alone.", "The cut leaves half of one plane on each side, and a face that ends in a whole plane can have very different values.", "The cut breaks 27.5 Sr–Rh (3.15 to 3.20 Å), 11.8 Sr–Sr (3.29 to 3.35 Å), 7.8 Rh–Rh (2.75 Å), 7.8 Sr–Ir (3.22 Å) and 3.9 Rh–Ir (2.70 Å) bonds per nm², for the two new faces together.", "The slab is bare and stoichiometric. A learned potential (PET-OMat) chose its cut and starting positions, from which r²SCAN relaxed it. A reconstruction may have been missed, and no other thickness was tried.", "The values leave out spin–orbit coupling.", "The remaining notes are on the crystal's structure and ground state.", "The magnetic orders were compared without spin–orbit coupling, which is strong on Ir, and can change which is lowest."], "caution": "The crystal's structure or ground state is in some doubt; see the notes after the results.", "values": {"surface_energy_J_per_m2": 1.19, "work_function_eV": 2.34, "tensile_surface_stress_averaged_over_directions_N_per_m": 2.0, "outer_atoms_move_out_from_slab_middle_A": {"Rh": -0.34}, "moment_within_spheres_of_topmost_atoms_μB": {"Ir": 0.25}, "their_moment_within_spheres_in_the_crystal_μB": {"Ir": 0.34}}, "structure": {"cell": {"a": 5.49, "c": 13.092}, "sites": [["Sr", "6c", 0, 0, 0.3744], ["Rh", "9d", 0.5, 0, 0.5], ["Ir", "3a", 0, 0, 0]], "relaxed_in": "r²SCAN", "starting_structure": "a calculated one from the Alexandria database", "slab": {"atoms": 36, "thickness_A": 13.4, "surface_cell": {"a": 5.49, "b": 9.29, "gamma": 90.0}}}, "ground_state": {"method": "r²SCAN", "program": "dft", "energy_above_hull_meV_per_atom": 7, "magnetic_order": "ferromagnetic", "kind_of_order_is_decided_in_this_method": false}, "notes_on_the_results": {"notes": ["Another cut of this face gives 1.22 J/m², as the mean of its two sides.", "The remaining notes are on the crystal's structure and ground state.", "The magnetic order is undecided, since the lowest states are too close to rank with confidence. DFT often gives a metal weak moments that the real one lacks, so this one's may not be real.", "Spin–orbit coupling takes the ground state's largest spin moment from 0.35 to 0.24 μB."]}, "run_times": {"this_property": ["The learned potential PET-OMat, first guess at the structure, which DFT may not use (6 atoms): 12 s on 4 vCPUs (AMD EPYC).", "The learned potential PET-OMat, screening and relaxations of candidate slabs, 3 runs (at most 96 atoms): from 32 s (1 face) to 2.2 min (12 faces) on 16 vCPUs, summing to 3.7 min.", "r²SCAN relaxation in a fixed cell, 9 runs (spin-polarised, cell with vacuum): from 75 s (18 atoms, 49 k-points, 4 steps) to 9.9 min (36 atoms, 28 k-points, 10 steps) on 16 vCPUs (Intel Xeon), summing to 39 min.", "r²SCAN single point, 14 runs: from 20 s (6 atoms, 1,500 k-points, spin-polarised) to 5.0 min (36 atoms, 60 k-points, spin-polarised, cell with vacuum) on 16 vCPUs, summing to 36 min.", "r²SCAN single point (6 atoms, 1,870 k-points): 2.2 min on 4 vCPUs (Intel Xeon).", "Together these used 21 vCPU-hours.", "These runs were for 7 cuts of its faces together."]}}